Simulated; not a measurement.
{"formula": "Y8InSn5", "space_group": "I-4", "property": "Bader charges", "method": {"name": "r²SCAN, with Bader's analysis of the density", "program": "our DFT code", "known_error": "In our tests on over 100 crystals, our DFT code's and VASP's mean charges of an element differed by 0.01 e in the median, and by about 0.3 e at most, in perchlorates, where our DFT code's match a calculation with all the electrons."}, "notes": ["A Bader charge is not an oxidation state: in a salt it's usually smaller, and in an alloy it also counts how the atoms share the space.", "Our own script averages the atoms' charges, and gives any maximum of the density on a bond between two like atoms of a non-metal or metalloid to those atoms.", "Electrons between the atoms, as in an electride, count as an atom's unless the density has a maximum there.", "The values leave out spin–orbit coupling."], "values": {"mean_charges_e": {"Y": 1.55, "In": -2.0, "Sn": -2.08}, "mean_basin_volumes_Å3": {"Y": 18.4, "In": 41.9, "Sn": 42.8}}, "structure": {"cell": {"a": 9.305, "c": 9.311}, "sites": [["Y", "8g", 0.0696, 0.321, 0.9459], ["Y", "8g", 0.0708, 0.1807, 0.3057], ["In", "2a", 0, 0, 0], ["Sn", "2c", 0, 0.5, 0.25], ["Sn", "8g", 0.1255, 0.2498, 0.6257]], "relaxed_in": "r²SCAN", "starting_structure": "a calculated one from the Alexandria database"}, "ground_state": {"method": "r²SCAN", "program": "our DFT code", "energy_above_hull_meV_per_atom": 39, "magnetic_order": "none"}, "run_times": {"this_property": ["Our DFT code, r²SCAN single point with Bader charges (14 atoms, 6×6×6 k-mesh): 12 s on 16 vCPUs (AMD EPYC)."]}}